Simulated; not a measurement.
{"formula": "Ni2Pt9In", "space_group": "P4/mmm", "property": "magnetic ground state among collinear orders", "method": {"name": "r²SCAN", "program": "dft", "known_error": "On metals of V to Ni other than oxides and halides in our tests, it told rightly whether a magnet has a net moment or is an antiferromagnet in 82 of 96, made strong magnets' net moments 14% too large on average, and gave moments to 13 of 22 that have no magnetic order. Its competing phases and elements may have used any of our builds. Put on one zero, their energies agreed within 0.13 meV per atom in nine of ten, but about one magnetic run in fifty ended in another state."}, "notes": ["The moments are spins alone, and a site's is that within a sphere whose radius is about 0.4 of its atom's shortest bond.", "The values with spin–orbit coupling rest on a further run, with no atom moved and the spins started along c. All the others leave it out.", "Plain r²SCAN's moments in the antiferromagnetic metals that we tested were about right where the measured ones are large, but 1 to 2 μB too high where those are about 2 μB or less. Plain r²SCAN also gives moments, small or large, to many metals that have no magnetic order."], "caution": "Some of these results are doubtful; see the notes after them.", "values": {"magnetic_order": "antiferromagnetic", "kind_of_order_is_decided_in_this_method": true, "net_moment_μB_per_formula_unit": 0.0, "site_moments_μB": {"Ni": [1.04, -1.04]}, "with_spin_orbit": {"sizes_of_spin_moments_μB": {"Ni": 1.01}}, "without_it_on_the_same_k_points": {"sizes_of_spin_moments_μB": {"Ni": 1.05}}, "list_of_orders": [{"order": "the ground state's order (spins opposed in all of the Ni–Ni pairs at 3.72 Å, all at 3.91 Å and none at 8.00 Å)", "energy_meV_per_magnetic_atom": -22}, {"order": "spins opposed in all of the Ni–Ni pairs at 3.72 Å, all at 3.91 Å and all at 8.00 Å", "energy_meV_per_magnetic_atom": -21}, {"order": "parallel spins", "energy_meV_per_magnetic_atom": 0}, {"order": "spins opposed in none of the Ni–Ni pairs at 3.72 Å, none at 3.91 Å and all at 8.00 Å", "energy_meV_per_magnetic_atom": 6.1}]}, "structure": {"cell": {"a": 3.908, "c": 11.72}, "sites": [["Ni", "2g", 0, 0, 0.3403], ["Pt", "1c", 0.5, 0.5, 0], ["Pt", "2e", 0, 0.5, 0.5], ["Pt", "2h", 0.5, 0.5, 0.3384], ["Pt", "4i", 0, 0.5, 0.1776], ["In", "1a", 0, 0, 0]], "relaxed_in": "r²SCAN", "starting_structure": "a calculated one from the Alexandria database"}, "ground_state": {"method": "r²SCAN", "program": "dft", "energy_above_hull_meV_per_atom": 24}, "notes_on_the_results": {"notes": ["By their coarse meshes of k-points, the list's energies can be several meV off.", "Spins are opposed in all of the Ni–Ni pairs at 3.74 Å and in all at 3.91 Å.", "This is the lowest state found from 13 collinear starts. The list's distances and energies, per Ni, are from rougher runs with fewer k-points, on the structure relaxed from parallel spins. With the two compared states relaxed and with the full k-points, this state lies 31 meV per Ni below parallel spins. The list leaves out further states, from +7.8 up."]}}